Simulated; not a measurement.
{"formula": "TiMo2Si6", "space_group": "C222", "property": "optical response and colour of a metal", "method": {"name": "r²SCAN", "program": "dft", "known_error": "In our tests on 21 metals, its reflectance near 633 nm missed the measured one by 4 percentage points in the median, but by 19 to 28 in copper, TiN and AuAl₂, and in an earlier test by 38 in VN."}, "notes": ["The spectrum is that of independent particles, without local fields or spin–orbit coupling. The free electrons' damping isn't calculated, but taken as 0.1 eV. The transitions between bands are smeared by 0.1 eV, and their lifetimes, which would smooth peaks and dips, are left out.", "A reflectance is a flat surface's at normal incidence, and the colour is that of its mirror reflection in daylight. They and ε are means over polarisations. The film is free-standing and has that mean ε, and the sunlight is AM1.5G. The sphere is far smaller than the wavelength, and a value for a range is a mean over photon energy.", "The lowest plasmon is taken as the first energy at which ε₁ rises through zero with an ε₂ under 2, or under 5 if that zero is sharp. The strongest peak of energy loss can lie far higher. Over 8 eV ε₁ often grazes zero, so the plasmon can be many eV wide, and another zero could have counted. Its energy hasn't been tested against measurement."], "values": {"unscreened_plasma_energy_of_free_electrons_eV": 2.14, "least_unscreened_plasma_energy_over_polarisations_eV": 1.78, "polarisation_of_plasmon_and_onset": "along c", "lowest_plasmon_eV": 21.4, "interband_onset_eV": null, "reflectance_percent": {"450 nm": 51, "550 nm": 51, "633 nm": 52, "650 nm": 52}, "permittivity_at_633_nm": {"ε1": 21, "ε2": 22}, "interband_ε2": {"0.5 eV": 27, "0.75 eV": 29, "1 eV": 12, "1.25 eV": 9.6, "1.5 eV": 15, "2 eV": 23, "3 eV": 19, "5 eV": 23}, "colour_CIELAB": {"L*": 77, "a*": 1, "b*": 1, "C*": 1}, "sunlight_absorbed_by_an_opaque_piece_percent": 51, "daylight_through_a_10_nm_film_percent": 18, "width_of_hyperbolic_range_eV": 0.0, "absorption_of_a_small_sphere_in_water_um2_per_um3": {"400 to 700 nm": 7.3, "700 to 1350 nm": 2.4}, "mean_interband_ε2_from_800_to_2500_nm": 18}, "structure": {"cell": {"a": 4.678, "b": 8.051, "c": 6.455}, "sites": [["Ti", "2a", 0, 0, 0], ["Mo", "4k", 0.25, 0.25, 0.6683], ["Si", "4g", 0, 0.3433, 0], ["Si", "8l", 0.2427, 0.4174, 0.3315]], "relaxed_in": "r²SCAN", "starting_structure": "a calculated one from the Materials Project"}, "ground_state": {"method": "r²SCAN", "program": "dft", "energy_above_hull_meV_per_atom": 26, "magnetic_order": "none"}, "notes_on_the_results": {"notes": ["The free electrons' plasma energy is 2.14 eV (1.8 along a, 2.0 along b and 2.6 along c). The plasmon is given for light polarised along c, where the crystal conducts best. That polarisation's ε₁ first rises through zero at 0.40 eV, but with an ε₂ of 27 that is too damped to count as a plasmon. The lowest zero that is sharp, or has little loss, is the plasmon at 21.40 eV.", "Up to 8 eV, the mean ε₂ of the transitions between bands has local peaks of 32 at 0.6 eV, 23 at 2.1 eV and 24 at 5.2 eV. For light polarised along c, the ε₂ of the transitions between bands is already over 1 at 0.3 eV, the lowest energy that is looked at, so no onset is given. A clear window, in which it stays under 1 just above the plasmon, is looked for only where the plasmon lies under 5 eV.", "Between 0.5 and 5 eV, a small sphere of it in water absorbs with its most prominent peak at 0.92 eV, where its cross-section for each volume is 3.8 μm² per μm³ and ε is 7.1 + 18i for the polarisation that absorbs most. By 5 eV that cross-section has risen further, to 21. The sphere's plasmon needs ε₁ near −3.5 and a small ε₂.", "From 4.86 eV to 5.52 eV, ε₁ is negative for one polarisation and positive for another, and that is the widest of several such stretches. But to count as hyperbolic it has to be larger in size than ε₂ in both, and no such range is 0.05 eV wide. Within that stretch it comes nearest at 5.25 eV, where ε is 3.0 + 24i along a, 2.7 + 25i along b and −2.8 + 22i along c."]}, "run_times": {"this_property": ["r²SCAN single point with independent-particle optics (9 atoms, 480 k-points, 54 empty bands, k·p interpolation between the k-points): 38 min on 4 vCPUs (Intel Xeon 6975P-C)."]}}